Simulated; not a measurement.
{"formula": "La3Ag2Au", "space_group": "Cmmm", "property": "Bader charges", "method": {"name": "r²SCAN, with Bader's analysis of the density", "program": "our DFT code", "known_error": "In our tests on over 100 crystals, our DFT code's and VASP's mean charges of an element differed by 0.01 e in the median, and by about 0.3 e at most, in perchlorates, where our DFT code's match a calculation with all the electrons."}, "notes": ["A Bader charge is not an oxidation state: in a salt it's usually smaller, and in an alloy it also counts how the atoms share the space.", "Our own script averages the atoms' charges, and gives any maximum of the density on a bond between two like atoms of a non-metal or metalloid to those atoms.", "Electrons between the atoms, as in an electride, count as an atom's unless the density has a maximum there.", "The values leave out spin–orbit coupling."], "values": {"mean_charges_e": {"La": 1.37, "Ag": -1.22, "Au": -1.68}, "mean_basin_volumes_Å3": {"La": 24.2, "Ag": 29.8, "Au": 32.4}}, "structure": {"cell": {"a": 5.334, "b": 16.113, "c": 3.828}, "sites": [["La", "2a", 0, 0, 0], ["La", "4i", 0, 0.3397, 0], ["Ag", "4j", 0, 0.1759, 0.5], ["Au", "2c", 0.5, 0, 0.5]], "relaxed_in": "r²SCAN", "starting_structure": "a calculated one from the Alexandria database"}, "ground_state": {"method": "r²SCAN", "program": "our DFT code", "energy_above_hull_meV_per_atom": 21, "magnetic_order": "none"}, "run_times": {"this_property": ["Our DFT code, r²SCAN single point with Bader charges (6 atoms, 486 k-points): 17 s on 4 vCPUs (AMD EPYC)."]}}